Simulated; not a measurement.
{"formula": "FePO4", "space_group": "Pnma", "property": "surface energy and band edges", "of": {"face": "(1 1 0)", "termination": "O, with O at 0.10 Å, P at 0.75 Å, half a plane of O at 0.88 Å, Fe at 1.65 Å, half a plane of O at 2.15 Å, O at 2.50 Å, O at 2.61 Å and P at 3.26 Å beneath it as cut"}, "method": {"name": "r²SCAN+U (U = 2.5 eV on Fe) on a slab, with HSE06 for the band edges that are marked so", "program": "dft", "known_error": "Magnets with a gap are untested, and on ten faces of other crystals ionisation energies were on average 0.8 eV too low in r²SCAN and 0.4 eV off in HSE06, and up to 1.7 and 1.1 too low. No slab in those tests had a U."}, "notes": ["The slab was started in the crystal's magnetic order, and no other was tried at the face.", "The band edges are the crystal's own, and leave out the face's states in the gap.", "The moments are sizes, for each element's outermost atoms, however deep those lie. Each is within a sphere whose radius is about 0.4 of its atom's shortest bond, so a change in that bond at the face changes the value by that alone.", "The cut isn't flat, but goes round some atoms.", "The cut breaks 10.9 Fe–O (1.94 to 2.04 Å) bonds per nm², for the two new faces together.", "With a U, the d or f electrons at a face may have several states, and no other was sought.", "The slab is bare and stoichiometric. A learned potential (PET-OMat) chose its cut and starting positions, from which r²SCAN+U relaxed it, with its middle held. A reconstruction may have been missed.", "The remaining notes are on the crystal's structure and ground state.", "In our tests on oxides, the gap in r²SCAN with a U missed measured ones by 0.5 eV on average, and was about as often too wide as too narrow.", "r²SCAN+U can choose the wrong magnetic order, or give one to a crystal that really has none."], "values": {"surface_energy_J_per_m2": 1.01, "ionisation_energy_eV": 10.28, "electron_affinity_eV": 7.54, "ionisation_energy_hse06_eV": 11.35, "electron_affinity_hse06_eV": 7.5, "gap_at_face_eV": 0.88, "filled_surface_states_above_valence_top_eV": 1.87, "tensile_surface_stress_averaged_over_directions_N_per_m": -0.9, "outer_atoms_move_out_from_slab_middle_A": {"O": -0.24}, "moment_within_spheres_of_topmost_atoms_μB": {"Fe": 3.78}, "their_moment_within_spheres_in_the_crystal_μB": {"Fe": 3.97}}, "structure": {"cell": {"a": 9.852, "b": 5.815, "c": 4.807}, "sites": [["Fe", "4c", 0.2258, 0.25, 0.0437], ["P", "4c", 0.4055, 0.25, 0.5964], ["O", "4c", 0.0561, 0.25, 0.8407], ["O", "4c", 0.3811, 0.25, 0.2858], ["O", "8d", 0.1692, 0.5452, 0.2435]], "relaxed_in": "r²SCAN+U (U = 2.5 eV on Fe)", "starting_structure": "a measured one from the Crystallography Open Database", "slab": {"atoms": 96, "thickness_A": 20.0, "surface_cell": {"a": 4.81, "b": 11.44, "gamma": 90.0}}}, "ground_state": {"method": "r²SCAN+U", "program": "dft", "energy_above_hull_meV_per_atom": 0, "magnetic_order": "antiferromagnetic"}, "notes_on_the_results": {"notes": ["Another cut of this face gives 0.96 J/m²."]}, "run_times": {"this_property": ["The learned potential PET-OMat, first guess at the structure, which DFT may not use (24 atoms): 14 s on 4 vCPUs (AMD EPYC).", "The learned potential PET-OMat, screening and relaxations of candidate slabs, 4 runs: from 3.0 min (at most 96 atoms, 1 face) to 17 min (at most 96 atoms, 12 faces) on 16 vCPUs (AMD EPYC), summing to 30 min.", "r²SCAN+U relaxation in a fixed cell, 8 runs (spin-polarised, cell with vacuum): from 49 s (48 atoms, 8 k-points, 5 steps) to 6.5 min (96 atoms, 10 k-points, 9 steps) on 16 vCPUs (Intel Xeon), summing to 23 min.", "r²SCAN+U single point, 14 runs (spin-polarised): from 16 s (24 atoms, 75 k-points) to 4.1 min (120 atoms, 8 k-points, cell with vacuum) on 16 vCPUs (Intel Xeon), summing to 25 min.", "r²SCAN+U single point, 2 runs (24 atoms, spin-polarised): 57 s (50 k-points) and 65 s (48 k-points) on 4 vCPUs (Intel Xeon).", "r²SCAN+U single point with band energies, 4 runs (spin-polarised, cell with vacuum): from 3.1 min (72 atoms, 15 k-points, bands at 18 k-points) to 5.9 min (96 atoms, 18 k-points, bands at 22 k-points) on 16 vCPUs (Intel Xeon), summing to 20 min.", "r²SCAN+U single point with band energies (24 atoms, 32 k-points, bands at 1 k-point, spin-polarised): 29 s on 4 vCPUs (Intel Xeon).", "HSE06 single point (24 atoms, 32 k-points, spin-polarised): 50 s on 16 vCPUs (AMD EPYC).", "HSE06 single point, 4 runs (spin-polarised, cell with vacuum): from 3.6 min (48 atoms, 6 k-points) to 16 min (72 atoms, 8 k-points) on 16 vCPUs (Intel Xeon), summing to 35 min.", "Together these used 36 vCPU-hours.", "These runs were for 4 cuts of its faces together."]}}